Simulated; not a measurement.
{"formula": "Zr4NS5", "space_group": "C2/m", "property": "relaxed structure and formation energy", "method": {"name": "r²SCAN", "program": "dft", "known_error": "On compounds other than oxides and halides in our tests, it missed measured formation enthalpies by 0.06 eV per atom and volumes by 1.6% on average. Its competing phases and elements may have used any of our builds. Put on one zero, their energies agreed within 0.13 meV per atom in nine of ten, but about one magnetic run in fifty ended in another state."}, "notes": ["A learned potential took the relaxation's first steps, and DFT finished it. No distortion of lower symmetry was looked for, except any that an order of spins or orbitals brings, so the crystal may be unstable against one.", "The hull is built from a list of measured and predicted phases of these elements, in the same method. Most of those were relaxed by a learned potential and then loosely by DFT, which in a few left the potential's cell as it was.", "In our tests the cohesive energies of 22 transition metals missed by 0.4 eV per atom on average, and a compound carries its elements' errors in proportion.", "The states at the Fermi level are averaged over about 0.1 eV.", "A label such as Zr1 counts that element's sites, in the structure's order.", "The formation energy is relative to ω-Zr (lower in r²SCAN than its usual form), N₂ molecules and orthorhombic S₈.", "Our list of phases has no other structure of this formula, so none was compared."], "structure": {"cell": {"a": 15.604, "b": 3.537, "c": 7.102, "beta": 102.8}, "sites": [["Zr", "4i", 0.1511, 0, 0.0789], ["Zr", "4i", 0.4992, 0, 0.2255], ["N", "2a", 0, 0, 0], ["S", "2c", 0, 0, 0.5], ["S", "4i", 0.3298, 0, 0.1734], ["S", "4i", 0.3358, 0, 0.6647]], "relaxed_in": "r²SCAN", "before_relaxation": {"source": "a calculated one from the Alexandria database", "space_group": "C2/m", "cell": {"a": 15.658, "b": 3.534, "c": 7.154, "beta": 102.53}, "sites": [["Zr", "4i", 0.1511, 0, 0.0766], ["Zr", "4i", 0.499, 0, 0.2243], ["N", "2a", 0, 0, 0], ["S", "2c", 0, 0, 0.5], ["S", "4i", 0.3294, 0, 0.1764], ["S", "4i", 0.3358, 0, 0.6659]]}}, "values": {"formation_energy_eV_per_atom": -1.794, "energy_above_hull_meV_per_atom": 101, "cohesive_energy_eV_per_atom": 6.03, "band_gap_eV": 0.0, "states_at_fermi_level_per_eV_per_atom": 0.25, "unenhanced_sommerfeld_coefficient_mJ_per_K2_per_mol_of_atoms": 0.6, "density_g_per_cm3": 4.69, "volume_Å3_per_atom": 19.11, "magnetic_order": "none", "dimensions_of_bonding": 3, "is_polar": false, "nearest_neighbours_Å": {"Zr–N": 2.3, "Zr–S": 2.51}, "neighbours": {"Zr1": "1 N at 2.30 Å and 5 S (2 at 2.51, 2 at 2.58 and 1 at 2.72 Å) [ZrNS₅ octahedron, angles 84 to 96°]", "Zr2": "2 N at 2.39 Å, 4 S (1 at 2.52, 1 at 2.59 and 2 at 2.63 Å) and 1 Zr at 3.21 Å [ZrN₂S₄ octahedron, angles 84 to 96°]", "N": "6 Zr (2 at 2.30 and 4 at 2.39 Å)", "S1": "4 Zr at 2.63 Å", "S2": "4 Zr (2 at 2.58, 1 at 2.59 and 1 at 2.72 Å)", "S3": "3 Zr (2 at 2.51 and 1 at 2.52 Å)"}, "lowest_mixture_of_other_formulas": [{"formula": "Zr2S3", "space_group": "C2/m", "share_of_atoms": 0.75, "formation_energy_eV_per_atom": -1.866, "structure_is_by_analogy": true}, {"formula": "Zr2N2S", "space_group": "P6_3/mmc", "share_of_atoms": 0.25, "formation_energy_eV_per_atom": -1.983, "structure_is_from": "the Materials Project"}], "energy_above_that_mixture_meV_per_atom": 101}, "notes_on_the_results": {"notes": ["Through its 1 N and 5 S, Zr1 shares edges with 8 Zr, and corners with 2 Zr (Zr–N/S–Zr 174 to 180°). Through its 2 N and 4 S, Zr2 shares edges with 8 Zr, and corners with 5 Zr (Zr–N/S–Zr 174 to 180°).", "No lower state came from starting with parallel spins."]}, "run_times": {"relaxation_and_ground_state": ["The learned potential PET-MAD, first guess at the structure, which DFT may not use (10 atoms): 15 s on 4 vCPUs (AMD EPYC).", "r²SCAN single point, 2 runs (10 atoms): 12 s (60 k-points, spin-polarised) and 12 s (200 k-points, light settings) on 4 vCPUs (AMD EPYC).", "r²SCAN single point, 3 runs (10 atoms): from 6 s (200 k-points, spin-polarised, light settings) to 9 s (576 k-points) on 16 vCPUs (AMD EPYC), summing to 23 s.", "r²SCAN relaxation, 2 runs (10 atoms): 13 s (240 k-points, 6 steps) and 18 s (576 k-points, 4 steps) on 16 vCPUs (AMD EPYC).", "r²SCAN single point with band energies (10 atoms, 270 k-points, bands at 341 k-points): 11 s on 16 vCPUs (AMD EPYC).", "Together these used 20 vCPU-minutes."]}}